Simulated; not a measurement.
{"title": "Selective deposition: Hf(NMe₂)₄ [tetrakis(dimethylamido)hafnium] on a layer of the inhibitor hexyne [3-hexyne] on bare Cu(111)", "layer": {"each_molecule_binds_by": "hexyne → C₆H₉* + ½ H₂", "molecules_in_the_full_cell": 4, "molecules_per_nm2": 2.7, "note": "The layer is taken as given here, whether or not it would form and last at a process's temperature."}, "notation": "A star marks what is bound to the surface, and an inhibitor's group is written as its formula in square brackets.", "series": [{"series": "Selective deposition: Hf(NMe₂)₄ [tetrakis(dimethylamido)hafnium] on a layer of hexyne [3-hexyne] on each surface", "what_changes": "the surface"}, {"series": "Selective deposition: each precursor on a layer of hexyne [3-hexyne] on bare Cu(111)", "what_changes": "the precursor"}, {"series": "Selective deposition: Hf(NMe₂)₄ [tetrakis(dimethylamido)hafnium] on a layer of each inhibitor on bare Cu(111)", "what_changes": "the inhibitor"}], "method": {"slab": "The slab was cut from the bulk crystal, with 4 atomic layers. The lowest 2 are held at the bulk's places. Its pattern was then repeated in a wider cell. Learned potentials proposed the layer's packing. For this record DFT relaxed all but the 54 held atoms of the slab's 168 (Cu₁₀₈C₂₄H₃₆), in a periodic cell of 13.08 by 13.08 Å at 120° (1.48 nm²) that is 30 Å high. Those atoms and that height are the full layer's.", "dft": "Plane-wave PAW DFT, with a cutoff of 510 eV (around which the plane waves fade out), a 2×2 mesh of k-points shifted from Γ by 0.5 and 0.5 of a step, Gaussian smearing of 0.2 eV and a dipole correction. Each gas is one molecule in a box, at the same cutoff. Structures were converged on r²SCAN+rVV10's own forces, to 0.05 eV/Å, or at worst 0.1, unless a doubt says otherwise, by our optimiser, in which a learned potential only chooses the next point. Each energy is then a single point with a search for lower electronic states, magnetic ones included. The values in optB88-vdW and rev-vdW-DF2 are such single points on r²SCAN+rVV10's structures, and not those methods' own minima or saddles.", "search": "The structures were proposed by the potential PET-MAD (PET-MAD-S 1.6, learned from r²SCAN without spin), with D3(BJ) added. For binding, the whole precursor was dropped on the layer from up to 28 starts, and the lowest were briefly annealed with the layer. A reaction's own start counts as bound too, unless the potential's way in to it has a hump that would hinder it. A lower start behind such a hump is noted, or listed as a reaction if it binds by over 1.8 eV. Each search's energies count from the lowest, in DFT, of a few forms of the layer alone, among them any lower one that it had itself made. These reactions were searched, unless a note says otherwise: up to three sorts with the face itself, at the roomiest places that the layer leaves, and the likeliest of a few sorts of attack on the inhibitor. For each, the precursor was lowered into the layer from up to 28 starts, held with its bonds half made, and annealed. The lowest structures were climbed to saddles, or scanned along those bonds. Where the top was low, the precursor was also drawn back out by stages, to look for a higher point on its way in. DFT then converged the best path's top and its products, but didn't follow the path between them. A saddle has a negative curvature in DFT along the reacting bonds, and may have soft unstable motions besides. Where none was reached, the top is a structure that springs held, without the springs' energy, which can lie above or below the true saddle. Where the way in has a top too, the values are for the one whose free energy at 500 K is estimated to be higher, and each rate takes whichever is higher by its own method and temperature. A second learned potential also annealed some of the best structures, and its structure is used where DFT found that clearly lower. A lower pose or path, or another reaction altogether, may exist.", "states": "All of these are r²SCAN+rVV10's, unless a key names another method. An atom's number is its place in the cell, and a bonded neighbour is any atom within about 1.3 times the sum of the covalent radii, which at a saddle can be a mere contact. Energies count from the surface before the step, with any arriving gas far away. Atoms' moments are Hirshfeld's. The dipole is the whole cell's, and is positive where its positive end is on top. The room above a site is the mean distance to the inhibitors' nearest heavy atom from points 1.5, 3 and 4.5 Å above it, each counted up to 6 Å. Positions are those of the precursor and the atoms that hold it, with the vacuum along +z.", "rates": "Rates are by transition-state theory, from each named method's energies on r²SCAN+rVV10's structures, with a value for each temperature. The spread is the range of the methods' logarithms. rev-vdW-DF2 and optB88-vdW are close kin, so their agreement shows little. Gases are ideal, with their translation, rigid rotation, symmetry number and spin. Estimated vibrations come from a rule of ours, which turns a gas's rigid motions into soft vibrations and is fitted to calculated ones, so their prefactors are only typical ones. On 919 calculated states, most of them outside that fit, it misses the free energy's thermal part by 12% on average (about 13-fold in a rate at 280 °C), and by far more with bulky ligands, so it's shifted to match a like calculated state where there is one. For a bulky precursor that is bonded or reacting on an insulator's layer, that shift instead comes from fits of ours to how tightly its structure is held, made on about 4,000 calculated states. With each face left out in turn, they miss those states' thermal part by 5% on average (about threefold in a rate at 250 °C). They're less sure in the most crowded states, and at a top that is no saddle. On a conductor's layer the same fits are used, and are less sure, since they were made on insulators. They're corrected there by half of their mean miss on the clean face, for that precursor or else for others. Every site is taken to cover 0.2 nm², to match the calculated one, to ignore its neighbours and to trap each molecule that strikes it while it's empty. Desorption follows from that by detailed balance. “At once” marks a constant over kT/h, about 10¹³ s⁻¹, where this theory fails and no spread is given. A reaction's rate is how fast an unreacted site is converted for good, if that were its only reaction. A product can fall back until its by-product leaves, or until a further step uses it up, which is assumed to take a second. Only the time that a site spends unreacted is counted, so a rate can exceed that step's. An H atom that splits off an arriving molecule on a metal is assumed not to return. The rate includes the wait for a molecule, so it can't exceed the collisions, and methods that all reach that limit may still differ on the barrier. Tunnelling, other conformers and a weakly bound molecule's free gliding are left out, so the spread isn't the whole error. These are single steps on an ideal face, and not rates of growth."}, "known_errors": ["This method's transition states missed our check against measurements: r²SCAN+rVV10 put 18 of 19, mostly of small molecules on silicon and metals, lower against the gas than experiments do, and was off by 0.38 eV on average (76% of their mean size, or 3.7 decades in a rate at 250 °C), and rev-vdW-DF2 by 0.30 eV (59%). A second check judged r²SCAN+rVV10's mean errors by pass marks that we fixed beforehand. Its measurements are mostly of small molecules, and its desorptions mostly of weakly bound ones, near 200 K. The 55 free-energy barriers to desorption from metals were 22% off, mostly too high, which passes, but is no better than guessing one value for all (rev-vdW-DF2 was 30% off, mostly too low, and misses). Without Au and Ag r²SCAN+rVV10's error is 32%, which would miss. The 31 on bare oxides and graphite were 18% off, which passes (rev-vdW-DF2 was 29% off, and misses). The 20 prefactors of desorption were 1.5 decades off, mostly too high, which only just passes, but is no better than guessing one value for all. The 16 free-energy barriers to a first reaction on metals were 26% off, mostly too low, which misses (rev-vdW-DF2 was 26% off, mostly too low, and misses). The 14 free-energy barriers to a layer's decomposition on metals were 51% off, mostly too high, which misses, and is no better than guessing one value for all (rev-vdW-DF2 was 50% off, and misses). The worst was four times too high, in a perfect layer that left its fragments no free site, and 3 more layers gave no value. The 10 chances that a precursor reacts at a collision were 4.2 decades off, too high in 8, which misses, and is no better than guessing one value for all (rev-vdW-DF2 was 4.0 decades off, too high in 8, and misses). About half of those references are our estimates from the dose that saturates a face, whereas the calculation is for its best site. The 12 chances that H₂ or CH₄ reacts at a collision with a metal were 1.6 decades off, too high in 12, which passes (rev-vdW-DF2 was 1.0 decades off, too high in 10, and passes). The 43 full layers' densities were 27% off, which misses. On metals the outcome was right for 42 of 43 molecules that react on heating, and 18 of 27 that leave whole, which misses. Another 5 of its slowest cases hadn't ended. No rate was checked for a precursor of Mo, Ru or Hf, on a native oxide, or for any precursor on a layer.", "The layer is one packing in a small periodic cell, on an ideal slab, and a missing molecule repeats in every cell. A real layer has a range of gaps, and boundaries and dirt, and can spread aside to make room. A co-reactant can also change it, as by hydrolysing a silane's remaining ligands. So these numbers don't say whether a real film grows. No barrier in a layer has been checked against a measurement.", "Forty cases on layers were searched again, from another seed and with twice the effort. In r²SCAN+rVV10, 76 bound states moved by 0.06 eV on average (5% of the binding), and three were lower by 0.2 to 0.9 eV. 126 reactions' tops moved by 0.15 eV (13% of their mean distance from the gas's level): 12 were lower by 0.2 to 1.3 eV, and 14 higher by 0.2 to 1.0. So the fastest rate at 250 °C moved over a hundredfold on 17 of 75 faces. Both searches share their potentials and their rules for sites, and can miss the same path.", "Outside the rates, energies are electronic ones, extrapolated to no smearing, with no zero-point, thermal or entropy terms and no spin–orbit coupling. They hold for this slab and coverage, and the slab's size wasn't varied for this case.", "These are calculated steps on ideal slabs, and no forecast of whether or where a film grows, even where the methods agree. A rule that we built on such steps called 22 of 50 published cases of selective deposition rightly (44%), where always saying “no selectivity” gets 25."], "on_the_full_layer": {"the_layer_alone": {"room_above_the_roomiest_site_Å": 2.8, "work_function_eV": 3.19, "dipole_e_Å": 1.44}, "binding": {"value": {"quantity": "adsorption energy of the whole precursor, which is negative where it binds", "eV": {"r²SCAN+rVV10": -0.69, "optB88-vdW": -0.84, "rev-vdW-DF2": -0.56}, "agreement": "The slab's 3 methods with dispersion agree on the sign, and span 0.28 eV, or 41% of r²SCAN+rVV10's value."}, "held_by": "no bond or hydrogen bond, going by distances", "shortest_distances_Å": {"its Hf to an inhibitor's H": 3.12}, "height_of_its_Hf_above_the_undisturbed_layer's_highest_heavy_atom_Å": 2.9, "bader_charge_of_the_bound_molecule_e": 0.02}, "reactions": [{"sort": "scission of one of its C–H bonds", "equation": "Hf(NMe₂)₄ → C₈H₂₃HfN₄* + H*, by C–H scission", "outcome": "DFT converged a saddle.", "doubts": ["Some of these results are doubtful; see the notes after them."], "values": [{"quantity": "energy of the saddle, from the layer and the gas apart", "eV": {"r²SCAN+rVV10": 0.79, "optB88-vdW": 0.67, "rev-vdW-DF2": 0.96}, "agreement": "The slab's 3 methods with dispersion agree on the sign, and span 0.29 eV, or 37% of r²SCAN+rVV10's value."}, {"quantity": "barrier, from the bound precursor to the saddle", "eV": {"r²SCAN+rVV10": 1.47, "optB88-vdW": 1.51, "rev-vdW-DF2": 1.51}, "agreement": "The slab's 3 methods with dispersion span 0.04 eV, or 3% of r²SCAN+rVV10's value."}, {"quantity": "reaction energy with all the products on the surface, from the layer and the gas apart", "eV": {"r²SCAN+rVV10": 0.73, "optB88-vdW": 0.62, "rev-vdW-DF2": 0.9}, "agreement": "The slab's 3 methods with dispersion agree on the sign, and span 0.28 eV, or 38% of r²SCAN+rVV10's value."}], "states": [{"state": "the reaction's top", "energy_eV": 0.79, "lengths_Å": {"C170–H173": 2.15, "H173–Cu95": 1.76, "C170–Cu95": 3.07}, "height_of_its_Hf_above_the_undisturbed_layer's_highest_heavy_atom_Å": 1.9, "bonded_neighbours_Å": {"Cu95": "H173 1.76, 9 Cu at 2.44 to 2.54", "C170": "H175 1.09, H174 1.09, N171 1.33", "H173": "Cu95 1.76, Cu90 1.79, Cu108 1.80"}, "bader_charges_e": {"Cu95": 0.06, "C170": 0.53, "H173": -0.28}, "work_function_eV": 2.24, "dipole_e_Å": 2.22}, {"state": "the products on the surface", "energy_eV": 0.73, "lengths_Å": {"C170–H173": 3.03, "H173–Cu95": 1.7, "C170–Cu95": 3.77}, "height_of_its_Hf_above_the_undisturbed_layer's_highest_heavy_atom_Å": 2.6, "bonded_neighbours_Å": {"Cu95": "H173 1.70, 9 Cu at 2.44 to 2.57", "C170": "H175 1.08, H174 1.09, N171 1.34", "H173": "Cu95 1.70, Cu90 1.70, Cu108 1.75"}, "bader_charges_e": {"Cu95": 0.06, "C170": 0.47, "H173": -0.32}, "moments_muB": {"cell": 0.65, "Cu95": 0.0, "C170": 0.34, "H173": 0.0}, "work_function_eV": 2.34, "dipole_e_Å": 2.14}], "notes_on_the_results": {"doubts": ["Its saddle wasn't followed down to the reactants and the products.", "Its product has a HfC₈H₂₃N₄ with no bond to the face or the layer. Whether that would stay wasn't calculated.", "The search moved inhibitors by up to 1.9 Å across the face, and the energies include that. No barrier to those moves was calculated, so the layer may block more than this shows."]}}, {"sort": "scission of its Hf–NMe₂ bond", "equation": "Hf(NMe₂)₄ → Hf(NMe₂)₃* + NMe₂*", "outcome": "DFT converged a saddle. On the way in between the inhibitors, the potential found no hump that lay above both its own top of the reaction and a level 1.1 eV under the gas.", "doubts": ["Some of these results are doubtful; see the notes after them."], "values": [{"quantity": "energy of the saddle, from the layer and the gas apart", "eV": {"r²SCAN+rVV10": 1.3, "optB88-vdW": 1.25, "rev-vdW-DF2": 1.64}, "agreement": "The slab's 3 methods with dispersion agree on the sign, and span 0.39 eV, or 30% of r²SCAN+rVV10's value."}, {"quantity": "barrier, from the bound precursor to the saddle", "eV": {"r²SCAN+rVV10": 1.99, "optB88-vdW": 2.09, "rev-vdW-DF2": 2.19}, "agreement": "The slab's 3 methods with dispersion span 0.20 eV, or 10% of r²SCAN+rVV10's value."}, {"quantity": "reaction energy with all the products on the surface, from the layer and the gas apart", "eV": {"r²SCAN+rVV10": 1.0, "optB88-vdW": 0.9, "rev-vdW-DF2": 1.31}, "agreement": "The slab's 3 methods with dispersion agree on the sign, and span 0.41 eV, or 41% of r²SCAN+rVV10's value."}], "states": [{"state": "the reaction's top", "energy_eV": 1.3, "lengths_Å": {"Hf169–N171": 3.2, "Hf169–Cu96": 4.46, "N171–Cu100": 3.32}, "height_of_its_Hf_above_the_undisturbed_layer's_highest_heavy_atom_Å": 0.5, "bonded_neighbours_Å": {"Cu96": "C110 2.15, 9 Cu at 2.46 to 2.63", "Cu100": "9 Cu at 2.40 to 2.53", "Hf169": "N180 2.03, N198 2.04, N189 2.05, H174 2.33, C111 2.37", "N171": "C170 1.44, C172 1.46, Cu95 1.99"}, "bader_charges_e": {"Cu96": 0.19, "Cu100": 0.02, "Hf169": 2.37, "N171": -1.07}, "work_function_eV": 3.26, "dipole_e_Å": 1.38}, {"state": "the products on the surface", "energy_eV": 1.0, "lengths_Å": {"Hf169–N171": 4.44, "Hf169–Cu96": 4.52, "N171–Cu100": 3.64}, "height_of_its_Hf_above_the_undisturbed_layer's_highest_heavy_atom_Å": 0.7, "bonded_neighbours_Å": {"Cu96": "C110 2.21, C111 2.34, 9 Cu at 2.46 to 2.73", "Cu100": "9 Cu at 2.41 to 2.52", "Hf169": "N180 2.01, N198 2.02, N189 2.04, C111 2.37", "N171": "C172 1.44, C170 1.44, Cu95 1.96, Cu108 2.12"}, "bader_charges_e": {"Cu96": 0.22, "Cu100": -0.01, "Hf169": 2.34, "N171": -1.11}, "work_function_eV": 2.94, "dipole_e_Å": 1.64}], "notes_on_the_results": {"doubts": ["Its saddle wasn't followed down to the reactants and the products."]}}], "not_searched": ["No attack on the inhibitor was searched, since none of the usual sorts suits it and this precursor."], "rates": {"celsius": [150, 250, 350], "gas_pressure_Pa": 10, "log10_collisions_with_a_site_per_second": [4.1, 4.1, 4.0], "the_whole_molecule": {"vibrations": "estimated", "entropy_of_adsorption_J_per_mol_K_at_250_C_and_1_bar": -215, "desorption": {"log10_rate_constant_per_second": {"r²SCAN+rVV10": [12.3, "at once", "at once"], "rev-vdW-DF2": ["at once", "at once", "at once"], "optB88-vdW": [10.4, 12.1, "at once"]}}, "log10_share_of_sites_taken_if_it_did_not_react": {"r²SCAN+rVV10": [-8.1, -9.5, -10.4], "rev-vdW-DF2": [-9.7, -10.7, -11.4], "optB88-vdW": [-6.3, -8.0, -9.1], "spread": [3.4, 2.7, 2.3]}}, "reactions": [{"equation": "Hf(NMe₂)₄ → C₈H₂₃HfN₄* + H*, by C–H scission", "note": "By r²SCAN+rVV10 at 150 °C its H could return within a second, so its rate holds only if that H is carried off.", "vibrations": "estimated", "over_its_transition_state_from_the_bound_molecule": {"log10_prefactor_per_second_at_250_C": 11.9, "arrhenius_activation_energy_eV_at_250_C": {"r²SCAN+rVV10": 1.34, "rev-vdW-DF2": 1.38, "optB88-vdW": 1.37}, "log10_rate_constant_per_second": {"r²SCAN+rVV10": [-4.0, -1.0, 1.1], "rev-vdW-DF2": [-4.5, -1.3, 0.8], "optB88-vdW": [-4.4, -1.3, 0.8], "spread": [0.5, 0.3, 0.3]}}, "log10_reverse_rate_constant_per_second": {"r²SCAN+rVV10": [10.9, 11.1, 11.2], "rev-vdW-DF2": [10.9, 11.1, 11.3], "optB88-vdW": [11.0, 11.2, 11.3], "spread": [0.1, 0.1, 0.1]}, "log10_chance_that_a_colliding_molecule_reacts_before_it_leaves": {"r²SCAN+rVV10": [-16.2, -14.5, -13.3], "rev-vdW-DF2": [-18.3, -16.2, -14.7], "optB88-vdW": [-14.8, -13.4, -12.4], "spread": [3.5, 2.8, 2.3]}, "log10_rate_per_site_per_second_if_it_were_the_only_reaction": {"r²SCAN+rVV10": [-12.1, -10.5, -9.3], "rev-vdW-DF2": [-14.1, -12.1, -10.7], "optB88-vdW": [-10.7, -9.3, -8.3], "spread": [3.4, 2.8, 2.4]}}, {"equation": "Hf(NMe₂)₄ → Hf(NMe₂)₃* + NMe₂*", "note": "By r²SCAN+rVV10 at 150 °C its product mostly falls back, so its rate rests on the assumed further step, and would be higher if that is quicker.", "vibrations": "estimated", "over_its_transition_state_from_the_bound_molecule": {"log10_prefactor_per_second_at_250_C": 9.8, "log10_rate_constant_per_second": {"r²SCAN+rVV10": [-13.2, -8.8, -5.8], "rev-vdW-DF2": [-15.7, -10.8, -7.5], "optB88-vdW": [-14.5, -9.8, -6.7], "spread": [2.5, 2.0, 1.7]}}, "log10_rate_per_site_per_second_if_it_were_the_only_reaction": {"r²SCAN+rVV10": [-29.8, -27.5, -26.0], "rev-vdW-DF2": [-33.5, -30.6, -28.5], "optB88-vdW": [-28.6, -26.6, -25.2], "spread": [4.9, 4.0, 3.3]}}]}}, "on_the_layer_with_one_molecule_missing": {"the_layer_alone": {"room_above_the_roomiest_site_Å": 3.1, "work_function_eV": 3.39, "dipole_e_Å": 1.29}, "binding": {"doubts": ["Some of these results are doubtful; see the notes after them."], "value": {"quantity": "adsorption energy of the whole precursor, which is negative where it binds", "eV": {"r²SCAN+rVV10": -1.07, "optB88-vdW": -1.22, "rev-vdW-DF2": -0.88}, "agreement": "The slab's 3 methods with dispersion agree on the sign, and span 0.34 eV, or 32% of r²SCAN+rVV10's value."}, "held_by": "no bond or hydrogen bond, going by distances", "shortest_distances_Å": {"its H to the face's Cu": 2.87}, "height_of_its_Hf_above_the_undisturbed_layer's_highest_heavy_atom_Å": 2.1, "bader_charge_of_the_bound_molecule_e": -0.01, "notes_on_the_results": {"doubts": ["A second and harder search, whose own runs aren't listed, proposed the bound precursor."]}}, "reactions": [{"sort": "scission of one of its C–H bonds", "equation": "Hf(NMe₂)₄ → C₈H₂₃HfN₄* + H*, by C–H scission", "outcome": "DFT converged a saddle.", "doubts": ["Some of these results are doubtful; see the notes after them."], "values": [{"quantity": "energy of the saddle, from the layer and the gas apart", "eV": {"r²SCAN+rVV10": 0.11, "optB88-vdW": 0.01, "rev-vdW-DF2": 0.31}, "agreement": "The slab's 3 methods with dispersion agree on the sign, and span 0.30 eV, or 273% of r²SCAN+rVV10's value."}, {"quantity": "barrier, from the bound precursor to the saddle", "eV": {"r²SCAN+rVV10": 1.18, "optB88-vdW": 1.22, "rev-vdW-DF2": 1.18}, "agreement": "The slab's 3 methods with dispersion span 0.04 eV, or 3% of r²SCAN+rVV10's value."}, {"quantity": "reaction energy with all the products on the surface, from the layer and the gas apart", "eV": {"r²SCAN+rVV10": -0.27, "optB88-vdW": -0.12, "rev-vdW-DF2": 0.14}, "agreement": "The slab's 3 methods with dispersion disagree on the sign, and span 0.41 eV, or 152% of r²SCAN+rVV10's value."}], "states": [{"state": "the reaction's top", "energy_eV": 0.11, "lengths_Å": {"C155–H158": 2.05, "H158–Cu98": 1.72, "C155–Cu98": 2.77}, "height_of_its_Hf_above_the_undisturbed_layer's_highest_heavy_atom_Å": 1.7, "bonded_neighbours_Å": {"Cu98": "H158 1.72, 9 Cu at 2.46 to 2.59", "C155": "H160 1.09, H159 1.09, N156 1.32", "H158": "Cu98 1.72, Cu102 1.75, Cu97 1.79"}, "bader_charges_e": {"Cu98": 0.08, "C155": 0.54, "H158": -0.27}, "work_function_eV": 2.64, "dipole_e_Å": 1.91}, {"state": "the products on the surface", "energy_eV": -0.27, "lengths_Å": {"C155–H158": 4.18, "H158–Cu98": 3.96, "C155–Cu98": 2.15}, "height_of_its_Hf_above_the_undisturbed_layer's_highest_heavy_atom_Å": 1.4, "bonded_neighbours_Å": {"Cu98": "C155 2.15, 9 Cu at 2.41 to 2.64", "C155": "H159 1.10, H160 1.10, N156 1.41, Cu98 2.15", "H158": "Cu105 1.71, Cu102 1.73, Cu101 1.73"}, "bader_charges_e": {"Cu98": 0.1, "C155": 0.19, "H158": -0.31}, "work_function_eV": 3.11, "dipole_e_Å": 1.5}], "positions_Å": {"the reaction's top": "Cu97 7.31 0.04 12.14; Cu98 9.44 1.26 12.19; Cu102 9.42 -1.25 12.15; Hf154 7.92 -0.15 17.35; C155 9.51 0.80 14.93; N156 8.45 1.08 15.67; C157 7.88 2.40 15.49; H158 8.77 0.02 13.18; H159 10.10 1.59 14.47; H160 10.00 -0.17 15.03; H161 7.31 2.44 14.55; H162 8.67 3.16 15.43; H163 7.21 2.64 16.32; C164 6.44 -2.92 17.83; N165 7.28 -2.02 17.06; C166 7.95 -2.68 15.96; H167 5.94 -2.37 18.63; H168 5.68 -3.39 17.21; H169 7.04 -3.72 18.29; H170 8.55 -1.96 15.38; H171 7.26 -3.12 15.23; H172 8.63 -3.47 16.31; C173 10.46 0.81 18.51; N174 9.67 -0.39 18.31; C175 10.35 -1.58 18.77; H176 9.91 1.70 18.16; H177 11.40 0.77 17.95; H178 10.69 0.97 19.57; H179 10.56 -1.53 19.85; H180 9.75 -2.46 18.58; H181 11.32 -1.70 18.27; C182 6.67 1.36 19.91; N183 6.66 0.83 18.57; C184 5.41 1.09 17.86; H185 5.87 0.92 20.53; H186 7.62 1.14 20.39; H187 6.52 2.45 19.92; H188 5.44 0.67 16.84; H189 4.55 0.63 18.36; H190 5.21 2.17 17.75"}, "notes_on_the_results": {"doubts": ["Its saddle wasn't followed down to the reactants and the products.", "The search moved inhibitors by up to 2.2 Å across the face, and the energies include that. No barrier to those moves was calculated, so the layer may block more than this shows."]}}, {"sort": "scission of its Hf–NMe₂ bond", "equation": "Hf(NMe₂)₄ → Hf(NMe₂)₃* + NMe₂*"}], "not_searched": ["No attack on the inhibitor was searched, since none of the usual sorts suits it and this precursor."], "rates": {"celsius": [150, 250, 350], "gas_pressure_Pa": 10, "log10_collisions_with_a_site_per_second": [4.1, 4.1, 4.0], "the_whole_molecule": {"vibrations": "estimated", "entropy_of_adsorption_J_per_mol_K_at_250_C_and_1_bar": -215, "desorption": {"log10_prefactor_per_second_at_250_C": 19.1, "arrhenius_activation_energy_eV_at_250_C": {"r²SCAN+rVV10": 0.96, "rev-vdW-DF2": 0.77, "optB88-vdW": 1.1}, "log10_rate_constant_per_second": {"r²SCAN+rVV10": [7.6, 9.9, 11.3], "rev-vdW-DF2": [10.0, 11.7, 12.9], "optB88-vdW": [5.9, 8.5, 10.1], "spread": [4.1, 3.2, 2.8]}}, "log10_share_of_sites_taken_if_it_did_not_react": {"r²SCAN+rVV10": [-3.5, -5.8, -7.3], "rev-vdW-DF2": [-5.8, -7.6, -8.8], "optB88-vdW": [-1.8, -4.4, -6.1], "spread": [4.0, 3.2, 2.7]}}, "reactions": [{"equation": "Hf(NMe₂)₄ → C₈H₂₃HfN₄* + H*, by C–H scission", "note": "By r²SCAN+rVV10 at 150 °C its H could return within a second, so its rate holds only if that H is carried off.", "vibrations": "estimated", "over_its_transition_state_from_the_bound_molecule": {"log10_prefactor_per_second_at_250_C": 12.9, "arrhenius_activation_energy_eV_at_250_C": {"r²SCAN+rVV10": 1.05, "rev-vdW-DF2": 1.05, "optB88-vdW": 1.09}, "log10_rate_constant_per_second": {"r²SCAN+rVV10": [0.4, 2.8, 4.4], "rev-vdW-DF2": [0.4, 2.8, 4.4], "optB88-vdW": [-0.1, 2.4, 4.1], "spread": [0.5, 0.4, 0.3]}}, "log10_reverse_rate_constant_per_second": {"r²SCAN+rVV10": [9.5, 10.4, 11.1], "rev-vdW-DF2": [12.0, 12.5, 12.8], "optB88-vdW": [12.5, 12.9, "at once"], "spread": [3.0, 2.5, null]}, "log10_chance_that_a_colliding_molecule_reacts_before_it_leaves": {"r²SCAN+rVV10": [-7.2, -7.1, -6.9], "rev-vdW-DF2": [-9.6, -9.0, -8.6], "optB88-vdW": [-6.1, -6.3, -6.1], "spread": [3.5, 2.7, 2.5]}, "log10_rate_per_site_per_second_if_it_were_the_only_reaction": {"r²SCAN+rVV10": [-3.1, -3.0, -2.9], "rev-vdW-DF2": [-5.5, -5.0, -4.6], "optB88-vdW": [-2.0, -2.2, -2.0], "spread": [3.5, 2.8, 2.6]}}, {"equation": "Hf(NMe₂)₄ → Hf(NMe₂)₃* + NMe₂*"}]}}, "run_times": ["annealing of the layer with the learned potential PET-MAD and D3(BJ), 2 runs (153 to 168 atoms): 772 to 886 s each on 16 vCPUs (AMD EPYC).", "search for the precursor's poses on the layer with the learned potential PET-MAD and D3(BJ), 2 runs (190 to 205 atoms): 1,063 to 1,090 s each on 16 vCPUs (AMD EPYC).", "search for the precursor's reaction in the layer with the learned potential PET-MAD and D3(BJ), 4 runs (190 to 205 atoms): 3,003 to 5,472 s each on 16 vCPUs (AMD EPYC, Intel Xeon).", "r²SCAN+rVV10 relaxation of a molecule in the DFT code, with the learned potential PET-MAD choosing the steps (37 atoms): 169 s on 16 vCPUs (AMD EPYC).", "r²SCAN+rVV10 single point of a molecule in the DFT code, with a search for lower electronic states (37 atoms): 47 s on 16 vCPUs (AMD EPYC).", "r²SCAN+rVV10 relaxation, with the learned potential PET-MAD choosing the steps, 25 runs (153 to 205 atoms): 79 to 951 s each on 16 vCPUs (AMD EPYC, Intel Xeon).", "anneals by molecular dynamics, and relaxations with a learned potential, and not DFT, 10 runs (190 to 205 atoms): 163 to 270 s each on one shared H100.", "a run of the DFT code that needed more memory, 7 runs (205 atoms): 1,240 to 1,823 s each on 16 vCPUs (AMD EPYC, Intel Xeon).", "r²SCAN+rVV10 single point, with a search for lower electronic states, 2 runs (205 atoms): 878 to 1,001 s each on 32 vCPUs (AMD EPYC, Intel Xeon).", "r²SCAN+rVV10 single point, with a search for lower electronic states, 13 runs (153 to 205 atoms): 1,387 to 7,036 s each on 16 vCPUs (AMD EPYC, Intel Xeon).", "r²SCAN+rVV10 search for a saddle in the DFT code, with the learned potential PET-MAD choosing the steps, 8 runs (190 to 205 atoms): 545 to 1,335 s each on 16 vCPUs (AMD EPYC).", "r²SCAN+rVV10 relaxation, with the learned potential PET-MAD choosing the steps (205 atoms): 1,686 s on 32 vCPUs (Intel Xeon).", "rev-vdW-DF2 single point, with a search for lower electronic states, 10 runs (153 to 205 atoms): 843 to 2,344 s each on 16 vCPUs (AMD EPYC, Intel Xeon).", "optB88-vdW single point, with a search for lower electronic states, 10 runs (153 to 205 atoms): 687 to 3,729 s each on 16 vCPUs (AMD EPYC, Intel Xeon).", "rev-vdW-DF2 single point of a molecule in the DFT code, with a search for lower electronic states (37 atoms): 23 s on 16 vCPUs (AMD EPYC).", "optB88-vdW single point of a molecule in the DFT code, with a search for lower electronic states (37 atoms): 24 s on 16 vCPUs (AMD EPYC).", "rev-vdW-DF2 single point, with a search for lower electronic states, 4 runs (205 atoms): 657 to 911 s each on 32 vCPUs (AMD EPYC, Intel Xeon).", "optB88-vdW single point, with a search for lower electronic states, 4 runs (205 atoms): 675 to 793 s each on 32 vCPUs (AMD EPYC, Intel Xeon)."]}